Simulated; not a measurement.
{"formula": "C4H6O6", "space_group": "P2_1", "property": "band gap", "method": {"name": "HSE06, without phonons or spin–orbit coupling, but for the values that name the coupling", "program": "dft", "known_error": "In our tests on crystals of molecules or rare-gas atoms, HSE06's gap was 2 to 4.6 eV narrower than our G₀W₀'s and 3.8 narrower than one measured band gap, though 0.3 above one edge of absorption."}, "notes": ["HSE06's band edges were sought on its k-mesh, at points where the ground state's bands lie at or near their edges, and where its own levels pointed to a narrower gap. So a place that symmetry doesn't fix is usually taken from those bands, and is only rough.", "Coordinates of k are in the reciprocal axes of the conventional cell."], "caution": "The crystal's structure or ground state is in some doubt; see the notes after the results.", "values": {"band_gap_eV": 6.11, "gap_type": "indirect, but nearly direct", "valence_top_at": "zone-boundary point k = (0.5, 0, −0.5)", "conduction_bottom_at": "near k = (0.26, 0.04, 0.31)", "least_direct_gap_eV": 6.12, "least_direct_gap_at": "zone-boundary point k = (0.5, 0, −0.5)", "band_gap_with_spin_orbit_eV": 6.11}, "structure": {"cell": {"a": 6.09, "b": 5.777, "c": 7.648, "beta": 100.59}, "sites": [["C", "2a", 0.1799, 0, 0.1992], ["C", "2a", 0.1905, 0.7545, 0.4616], ["C", "2a", 0.247, 0.0295, 0.0191], ["C", "2a", 0.2853, 0.7779, 0.2928], ["H", "2a", -0.0016, 0.9802, 0.174], ["H", "2a", 0.0992, 0.2184, 0.4638], ["H", "2a", 0.2308, 0.6279, 0.2078], ["H", "2a", 0.2291, 0.8507, 0.8009], ["H", "2a", 0.396, 0.2079, 0.3499], ["H", "2a", 0.4192, 0.2536, 0.7659], ["O", "2a", 0.0256, 0.2233, 0.5729], ["O", "2a", 0.1775, 0.8511, 0.9172], ["O", "2a", 0.2334, 0.196, 0.3084], ["O", "2a", 0.3045, 0.7737, 0.6105], ["O", "2a", 0.3478, 0.1965, 0.9775], ["O", "2a", 0.4831, 0.2962, 0.6618]], "relaxed_in": "r²SCAN+rVV10", "starting_structure": "a measured one from the Crystallography Open Database"}, "ground_state": {"method": "r²SCAN+rVV10", "program": "dft", "energy_above_hull_meV_per_atom": 133, "band_gap_eV": 4.75, "magnetic_order": "none"}, "notes_on_the_results": {"notes": ["Spin–orbit coupling doesn't change the gap in r²SCAN on this structure, and so is taken not to change HSE06's.", "The remaining notes are on the crystal's structure and ground state.", "Another structure of this formula, a measured one (COD 2012731) in space group P-1, lies 8 meV per atom below the crystal."]}, "run_times": {"this_property": ["HSE06 single point with band energies (32 atoms, 24 k-points, bands at 6 k-points): 13 s on 16 vCPUs (AMD EPYC).", "r²SCAN single point (32 atoms, 36 k-points): 17 s on 4 vCPUs (Intel Xeon).", "r²SCAN single point (32 atoms, 150 k-points): 19 s on 16 vCPUs (Intel Xeon).", "r²SCAN single point with band energies, 2 runs (32 atoms, 36 k-points): 5 s (bands at 31 k-points) and 35 s (bands at 101 k-points) on 16 vCPUs.", "r²SCAN single point with band energies (32 atoms, 36 k-points, bands at 10 k-points): 23 s on 4 vCPUs (Intel Xeon).", "r²SCAN+SOC single point with band energies (32 atoms, 36 k-points, with a search for the band edges over many further k-points): 62 s on 16 vCPUs (Intel Xeon).", "Together these used 38 vCPU-minutes.", "Of these, the runs added for a study of the band edges with spin–orbit coupling (methods run: r²SCAN, r²SCAN+SOC) used 35 vCPU-minutes.", "A calculation may also rest on runs that weren't added for it."]}}